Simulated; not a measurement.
{"formula": "KFeAs", "space_group": "P4/nmm", "property": "refractive index and optical absorption", "method": {"name": "r²SCAN+rVV10 by independent particles, moved to HSE06's gap, without excitons, local fields, phonons or spin–orbit coupling", "program": "dft", "known_error": "We have no test on magnets, and in our tests on 54 other crystals with direct gaps over 1.2 eV, it missed the refractive index measured below the gap by 3% on average."}, "notes": ["HSE06 can open a false gap in a magnetic chalcogenide, pnictide or intermetallic compound of V, Cr, Fe, Co or Ni that is really a metal, or make a real gap far too wide: in one of our tests three times the measured one.", "The onsets share the error of HSE06's gap. In our tests on 44 magnetic insulators of 3d metals, HSE06 missed the measured gap, mostly an edge of absorption, by 0.7 eV on average, and was usually too wide.", "The remaining notes are on the crystal's structure and ground state.", "r²SCAN puts the magnetic metals Cr, Fe and Co too low in energy beside many of their compounds, so one that has been made can seem unstable, most of all where that element is among its competing phases.", "In square sheets of Fe in tetrahedra, r²SCAN gives moments that are too large, and often a gap. Real crystals with such sheets are mostly metals, with smaller moments or, as in FeSe and LiFeAs, no magnetic order.", "r²SCAN+rVV10 can choose the wrong magnetic order, or give one to a crystal that really has none."], "caution": "Some of these results are doubtful; see the notes after them.", "values": {"refractive_index_at_long_wavelengths": 3.03, "electronic_permittivity": 9.18, "refractive_index_at_589_nm": 4.29, "refractive_index_at_589_nm_by_polarisation": {"across c": 4.84, "along c": 2.91}, "birefringence_at_long_wavelengths": 0.716, "birefringence_at_589_nm": 2.634, "abbe_number": null, "onset_of_direct_absorption_at_1_per_μm_eV": 1.46, "onset_above_band_gap_eV": 0.05, "onset_of_direct_absorption_at_10_per_μm_eV": 2.01, "direct_absorption_at_589_nm_per_μm": 15, "efficiency_of_an_ideal_solar_cell_0.5_μm_thick_by_direct_absorption_percent": 30.2}, "structure": {"origin_choice": 2, "cell": {"a": 4.182, "c": 7.715}, "sites": [["K", "2c", 0.25, 0.25, 0.3525], ["Fe", "2a", 0.75, 0.25, 0], ["As", "2c", 0.25, 0.25, 0.8246]], "relaxed_in": "r²SCAN+rVV10", "starting_structure": "a guess, made by putting other elements into another crystal's structure, and relaxing or resizing it with learned potentials"}, "ground_state": {"method": "r²SCAN+rVV10", "program": "dft", "energy_above_hull_meV_per_atom": 28, "magnetic_order": "antiferromagnetic"}, "notes_on_the_results": {"notes": ["Every transition is moved up by 0.77 eV, which makes the least direct gap 1.41 eV, as in HSE06. That is also its band gap.", "The transition across r²SCAN+rVV10's least direct gap is weak: its Kane energy 2|p|²/m is 0.18 eV, as a mean over polarisations (0.27 across c and 0.00 along c). The first transition at that point whose mean Kane energy is 1 eV or more lies 1.74 eV higher.", "Some polarisation reaches 1 per μm at 1.42 eV, and at 1.82 eV all of them do, a spread of 0.40 eV. By axis, it is first reached at 1.44 eV across c and 1.82 eV along c.", "Up to 8 eV, the mean ε₂, smoothed by 0.1 eV, has peaks of 13 at 2.5 eV, 11 at 3.1 eV, 6.4 at 5.9 eV and 6.3 at 7.2 eV.", "Light of 589 nm lies above the direct gap, so the index there is the real part of a complex one, which we haven't tested and which can change fast with the wavelength. The mean index doesn't rise from 656 nm to 486, where it is 3.68 and 3.15, so it has no Abbe number.", "Sunlight (AM1.5G) offers 32.4 mA/cm² above the band gap of 1.41 eV, of which a film 500 nm thick on a mirror, with no reflection at its front, absorbs 29.4. With only the radiative loss of a perfect absorber with that gap, a film's efficiency would be 30.2%. That is as uncertain as the absorption near the edge.", "The shift exceeds the gap that it corrects, so the strength of the absorption near the edge is uncertain. Where that absorption is strong, the index is uncertain too, even at long wavelengths. In a magnet one shift for all transitions is crude, and those within an ion's own shell, which colour many such crystals, are missing. Its magnetic order, with its orbitals, has less symmetry than the given structure, and so adds to any difference between polarisations. Domains, or warmth, would average that part out.", "The order of its spins splits polarisations that the given structure makes alike, so the spread of the onsets is unsure, and the birefringence may owe something to that order.", "The remaining notes are on the crystal's structure and ground state.", "The crystal's relaxation moved far from the starting structure.", "The crystal's strongest bonds, judged by their lengths, formed layers before its relaxation, and now form a three-dimensional network.", "In its magnetic order, a distortion strains the crystal by up to 1.6%, which is averaged out in the structure that is given."]}, "run_times": {"this_property": ["HSE06 single point with band energies (12 atoms, 32 k-points, bands at 7 k-points, spin-polarised): 24 s on 16 vCPUs (AMD EPYC).", "r²SCAN+rVV10 single point with independent-particle optics (12 atoms, 147 k-points, 151 bands, k·p interpolation between the k-points, spin-polarised): 58 s on 16 vCPUs (Intel Xeon).", "r²SCAN+rVV10 single point with independent-particle optics (12 atoms, 147 k-points, 1 k-point for the optics, 38 empty bands, spin-polarised): 13 s on 16 vCPUs (AMD EPYC).", "Together these used 25 vCPU-minutes."]}}